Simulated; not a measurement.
{"formula": "CaTeO4", "space_group": "P2/c", "property": "band gap", "method": {"name": "HSE06, without phonons or spin–orbit coupling, but for the values that name the coupling", "program": "dft", "known_error": "In our tests on 150 semiconductors to which it gave 1 to 4 eV, HSE06 missed the measured gap by 0.3 eV on average, and was up to about 1 eV too narrow in ionic ones."}, "notes": ["The change that spin–orbit coupling makes to the gap is from HSE06 made self-consistent with it."], "values": {"band_gap_eV": 3.83, "gap_type": "direct", "valence_top_at": "Γ", "conduction_bottom_at": "Γ", "least_direct_gap_eV": 3.83, "band_gap_with_spin_orbit_eV": 3.84, "least_direct_gap_with_spin_orbit_eV": 3.84}, "structure": {"cell": {"a": 5.188, "b": 5.836, "c": 5.226, "beta": 94.05}, "sites": [["Ca", "2e", 0, 0.177, 0.25], ["Te", "2f", 0.5, 0.6588, 0.25], ["O", "4g", 0.2549, 0.1363, 0.6213], ["O", "4g", 0.3016, 0.406, 0.0548]], "relaxed_in": "r²SCAN", "starting_structure": "a guess, made by putting other elements into another crystal's structure, and relaxing or resizing it with learned potentials"}, "ground_state": {"method": "r²SCAN", "program": "dft", "energy_above_hull_meV_per_atom": 30, "band_gap_eV": 2.7, "band_gap_with_spin_orbit_eV": 2.71, "magnetic_order": "none"}, "notes_on_the_results": {"notes": ["The remaining notes are on the crystal's structure and ground state.", "The crystal lies 30 meV per atom above another structure of this formula, one from the Materials Project in space group Pbcn."]}, "run_times": {"this_property": ["HSE06 single point with band energies (12 atoms, 60 k-points, bands at 6 k-points): 15 s on 16 vCPUs (AMD EPYC).", "HSE06 single point (12 atoms, 36 k-points): 9 s on 16 vCPUs (AMD EPYC).", "HSE06+SOC single point (12 atoms, 36 k-points): 40 s on 16 vCPUs (AMD EPYC).", "Together these used 17 vCPU-minutes."]}}